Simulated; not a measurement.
{"formula": "Cu3Zn(OH)6Cl2", "space_group": "R-3m", "property": "a calculation that gave no result", "of": {"calculation": "Bader's analysis"}, "method": {"name": "Bader's analysis, for the crystal as relaxed in r²SCAN+U (U = 3 eV on Cu)", "program": "dft"}, "notes": ["The remaining notes are on the crystal's structure and ground state.", "A non-collinear magnetic order, of which none was calculated, may be lower.", "In our tests on ten oxides and oxychlorides of divalent Cu, the gap in r²SCAN with a U missed measured ones by 0.4 eV on average, and was from 1.0 too narrow to 0.4 too wide.", "r²SCAN+U can choose the wrong magnetic order, or give one to a crystal that really has none."], "caution": "The crystal's structure or ground state is in some doubt; see the notes after the results.", "structure": {"cell": {"a": 6.851, "c": 13.978}, "sites": [["Cu", "9d", 0.5, 0, 0.5], ["Zn", "3a", 0, 0, 0], ["O", "18h", 0.1272, 0.8728, 0.1058], ["H", "18h", 0.1313, 0.8687, 0.5897], ["Cl", "6c", 0, 0, 0.3079]], "relaxed_in": "r²SCAN+U (U = 3 eV on Cu)", "starting_structure": "a measured one from the Crystallography Open Database"}, "ground_state": {"method": "r²SCAN+U", "program": "dft", "energy_above_hull_meV_per_atom": 0, "magnetic_order": "antiferromagnetic", "kind_of_order_is_decided_in_this_method": false}, "notes_on_the_results": {"notes": ["The DFT code has no result, since this run didn't finish.", "The remaining notes are on the crystal's structure and ground state.", "The magnetic order is undecided, since the lowest states are too close to rank with confidence.", "The gap depends on the order: in r²SCAN+U and on the same k-points, another state, with a net moment of 1.0 μB per formula unit, has a gap that is 0.26 eV narrower.", "In its magnetic order, a distortion shifts atoms by up to 0.02 Å, which is averaged out in the structure that is given."]}, "run_times": {"this_calculation": ["r²SCAN+U single point with Bader charges, stopped by an error, 3 runs (36 atoms, 108 k-points, spin-polarised): 4.1 to 7.7 min each on 16 vCPUs (AMD EPYC), summing to 16 min."]}}